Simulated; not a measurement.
{"formula": "Bi2O3", "space_group": "P2_1/c", "property": "Seebeck coefficient against doping and temperature", "of": {"carriers": "electrons"}, "method": {"name": "Boltzmann equation at a constant relaxation time, on r²SCAN's bands with spin–orbit coupling", "program": "The DFT code and BoltzTraP2 26.3.1", "known_error": "In our only tests with gaps over 1 eV in r²SCAN, on three oxides and TiCoSb, whose gaps reach 2.2 eV, it fell short of all 14 measured coefficients, typically by a third. Our checks add no k-points between the lines that a note describes, so a value can occasionally be off by several times what they show, above all where many bands cross near an edge, as in a supercell."}, "notes": ["Each mass is that of one parabolic band with as many electrons and the same conductivity or Seebeck coefficient.", "The values without an axis are for grains of all orientations side by side. In so low a symmetry the axes are the conductivity's principal ones, which are found anew at each doping and temperature.", "While one sign of carrier conducts, the coefficient depends on how the relaxation time changes with energy, and not on its length. The second set of values has scattering in proportion to the density of states, which in doped crystals missed measurements by more, nearly always falling short, and sometimes had the wrong sign.", "The highest power factor is sought among the dopings of 10¹⁷ to 10²¹ per cm³ that give the coefficient the carriers' own sign, and leave the Fermi level within 0.5 eV of the gap.", "Doping only moves the Fermi level in the static crystal's bands, which is crude at 10²¹ per cm³. Phonon drag and polarons are left out, and whether the crystal can be so doped or so heated isn't calculated.", "The remaining notes are on the crystal's structure and ground state.", "With spin–orbit coupling a gap in r²SCAN is usually too narrow, so it needn't be nearer the real one than the gap without."], "caution": "The crystal's structure or ground state is in some doubt; see the notes after the results.", "values": {"net_doping_per_cm3": [1e+18, 1e+19, 1e+20, 1e+21], "seebeck_coefficient_microvolt_per_K": {"300 K": [-634, -436, -243, -74], "600 K": [-707, -508, -311, -119], "900 K": [-740, -542, -344, -146]}, "seebeck_coefficient_with_scattering_by_density_of_states_microvolt_per_K": {"300 K": [-580, -382, -193, -61], "600 K": [-676, -478, -283, -110], "900 K": [-721, -523, -326, -136]}, "seebeck_coefficient_by_axis_microvolt_per_K": {"best conducting": {"300 K": [-628, -430, -237, -65], "600 K": [-695, -496, -298, -102], "900 K": [-725, -526, -328, -129]}, "second": {"300 K": [-617, null, -270, -80], "600 K": [-723, -525, -327, -130], "900 K": [-753, -555, -356, -157]}, "third": {"300 K": [-665, null, -229, -88], "600 K": [-715, -517, -321, -141], "900 K": [-756, -558, -360, -166]}}, "conductivity_over_relaxation_time_1e18_per_ohm_m_s": {"300 K": [0.012, 0.12, 1.2, 9.1], "600 K": [0.0095, 0.095, 0.93, 7.9], "900 K": [0.008, 0.08, 0.79, 6.9]}, "conductivity_over_relaxation_time_by_axis_1e18_per_ohm_m_s": {"best conducting": {"300 K": [0.02, 0.2, 1.9, 14], "600 K": [0.015, 0.15, 1.4, 11], "900 K": [0.012, 0.12, 1.1, 9.4]}, "second": {"300 K": [0.0082, 0.081, 0.82, 7.8], "600 K": [0.0076, 0.076, 0.76, 7.0], "900 K": [0.0069, 0.069, 0.68, 6.3]}, "third": {"300 K": [0.0081, 0.081, 0.76, 5.4], "600 K": [0.0062, 0.062, 0.61, 5.4], "900 K": [0.0055, 0.055, 0.55, 5.1]}}, "fermi_level_above_the_conduction_band_bottom_eV": {"300 K": [-0.13, -0.07, 0.0, 0.1], "600 K": [-0.32, -0.2, -0.07, 0.08], "900 K": [-0.52, -0.34, -0.16, 0.05]}, "conductivity_mass_in_electron_masses": {"300 K": [2.3, 2.3, 2.4, 3.1], "600 K": [3.0, 3.0, 3.0, 3.5], "900 K": [3.5, 3.5, 3.6, 4.1]}, "seebeck_mass_in_electron_masses": {"300 K": [3.0, 3.0, 3.0, 2.6], "600 K": [2.6, 2.6, 2.6, 2.2], "900 K": [2.3, 2.3, 2.2, 2.0]}, "highest_power_factor_over_relaxation_time_1e10_W_per_m_K2_s": {"300 K": 8.2, "600 K": 13, "900 K": 16}, "doping_at_that_power_factor_per_cm3": {"300 K": 3e+20, "600 K": 5e+20, "900 K": 6e+20}, "seebeck_coefficient_at_that_power_factor_microvolt_per_K": {"300 K": -163, "600 K": -182, "900 K": -189}, "gap_of_these_bands_eV": 2.5}, "structure": {"cell": {"a": 9.309, "b": 7.342, "c": 10.114, "beta": 102.54}, "sites": [["Bi", "4e", 0.073, 0.1275, 0.1643], ["Bi", "4e", 0.2103, 0.5943, 0.0732], ["Bi", "4e", 0.2909, 0.1152, 0.9335], ["Bi", "4e", 0.4149, 0.5958, 0.8189], ["O", "4e", 0.0712, 0.1324, 0.825], ["O", "4e", 0.2163, 0.5614, 0.5748], ["O", "4e", 0.2217, 0.0466, 0.3434], ["O", "4e", 0.2683, 0.1966, 0.6136], ["O", "4e", 0.3068, 0.6419, 0.2838], ["O", "4e", 0.4187, 0.6481, 0.0304]], "relaxed_in": "r²SCAN", "starting_structure": "a calculated one from the Materials Project"}, "ground_state": {"method": "r²SCAN", "program": "dft", "energy_above_hull_meV_per_atom": 10, "magnetic_order": "none"}, "notes_on_the_results": {"notes": ["The bands have a gap of 2.50 eV, against a gap of 2.74 eV without spin–orbit coupling.", "Within 0.3 eV of their bottom, the conduction bands have minima at the zone-boundary point k = (0.5, 0, 0) (one valley), at the zone-boundary point k = (0.5, 0.5, −0.5) (one valley, 0.17 eV higher) and at Γ (one valley, 0.29 eV higher). Here k is in the reciprocal axes of the conventional cell. Valleys with a barrier of under 15 meV between them count as one. Where two bands cross, the interpolation can make the crossing look like a valley.", "The sums count the calculated bands' states within 1.2 eV of the band edges, with BoltzTraP2's limit on the Fermi function's argument (fd._FD_XMAX) set to 60. For the second set, our script finds the mean squared velocity at each energy in bins of 0.005 meV, on up to eight randomly shifted k-meshes.", "BoltzTraP2 interpolated the bands from 770 k-points that symmetry leaves distinct, and misses further points near the edges by about 1 meV. The crystal's lattice planes lie up to 9.9 Å apart, so each k-point near a band edge was put on a line of 16 across the zone, at right angles to those planes. As a check, the sums were repeated with lines of half as many, and with a Fourier series that is smoother from one line to the next, each time with other random shifts. That changes the given tables of Seebeck coefficients and conductivities by 2% or less, with a coefficient's size taken as at least 86 μV/K and at most 500. Any that it changes by over 5%, or doesn't give, is null, as is an axis's coefficient wherever its conductivity is. So is any mass or power factor that rests on one, or itself changes by over 10%, or whose best doping isn't settled.", "The remaining notes are on the crystal's structure and ground state.", "The crystal lies 10 meV per atom above another structure of this formula, a measured one (COD 1526458) in space group P2_1/c too but with its atoms arranged differently.", "The ground state's band edges weren't searched for again with spin–orbit coupling, so its gap with that may be too wide.", "Without spin–orbit coupling, a wide gap in r²SCAN of an oxide of Bi is typically within about 10% of the measured edge of absorption."]}, "run_times": {"this_property": ["r²SCAN+SOC single point with band energies, 4 runs (40 atoms, 18 k-points): from 95 s (bands at 22 k-points) to 3.6 min (bands at 34 k-points) on 16 vCPUs (Intel Xeon), summing to 11 min.", "r²SCAN+SOC single point with band energies, 6 runs (40 atoms, 18 k-points): from 3.7 min (bands at 104 k-points) to 11 min (bands at 103 k-points) on 16 vCPUs (Intel Xeon), summing to 40 min.", "BoltzTraP2, band interpolation and Boltzmann transport, 3 runs (40 atoms, 25 bands): from 25 s (390 irreducible k-points) to 28 s (770 irreducible k-points) on 4 vCPUs (Intel Xeon), summing to 78 s.", "BoltzTraP2, band interpolation and search for valleys (40 atoms, 25 bands, 155 irreducible k-points): 3 s on 4 vCPUs (AMD EPYC).", "Together these used 14 vCPU-hours."]}}